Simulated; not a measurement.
{"formula": "LaRhIrGe2", "space_group": "P4/nmm", "property": "relaxed structure and formation energy", "method": {"name": "r²SCAN", "program": "dft", "known_error": "On alloys and other crystals with few anions or none in our tests, it missed measured formation enthalpies by 0.05 eV per atom and volumes by 1.5% on average. Its competing phases and elements may have used any of our builds. Put on one zero, their energies agreed within 0.13 meV per atom in nine of ten, but about one magnetic run in fifty ended in another state."}, "notes": ["A learned potential took the relaxation's first steps, and DFT finished it. No distortion of lower symmetry was looked for, except any that an order of spins or orbitals brings, so the crystal may be unstable against one.", "The values with spin–orbit coupling rest on a further run, with no atom moved. All the others leave it out.", "The hull is built from a list of measured and predicted phases of these elements, in the same method. Most of those were relaxed by a learned potential and then loosely by DFT, which in a few left the potential's cell as it was.", "In our tests the cohesive energies of 22 transition metals missed by 0.4 eV per atom on average, and a compound carries its elements' errors in proportion.", "The states at the Fermi level are averaged over about 0.1 eV.", "A label such as Ge1 counts that element's sites, in the structure's order.", "The formation energy is relative to double hcp La, fcc Rh, fcc Ir and diamond Ge."], "values": {"formation_energy_eV_per_atom": -0.92, "energy_above_hull_meV_per_atom": 0, "cohesive_energy_eV_per_atom": 5.77, "band_gap_eV": 0.0, "states_at_fermi_level_per_eV_per_atom": 0.57, "unenhanced_sommerfeld_coefficient_mJ_per_K2_per_mol_of_atoms": 1.34, "density_g_per_cm3": 10.29, "volume_Å3_per_atom": 18.7, "magnetic_order": "none", "formation_energy_with_spin_orbit_eV_per_atom": -0.918, "band_gap_with_spin_orbit_eV": 0.0, "states_at_fermi_level_with_spin_orbit_per_eV_per_atom": 0.55, "dimensions_of_bonding": 3, "is_polar": false, "nearest_neighbours_Å": {"Ir–Ge": 2.47, "Rh–Ge": 2.51, "La–Ge": 3.27}, "neighbours": {"La": "8 Ge (4 at 3.27 and 4 at 3.31 Å), 4 Ir at 3.27 Å and 4 Rh at 3.36 Å [1 more Ge at 3.86 Å]", "Rh": "4 Ge at 2.51 Å, 4 Rh at 3.05 Å and 4 La at 3.36 Å", "Ir": "5 Ge (1 at 2.47 and 4 at 2.51 Å) and 4 La at 3.27 Å", "Ge1": "4 Ir at 2.51 Å, 4 Ge at 3.05 Å and 4 La at 3.27 Å", "Ge2": "1 Ir at 2.47 Å, 4 Rh at 2.51 Å and 4 La at 3.31 Å [1 more La at 3.86 Å]"}, "shortest_distances_of_other_pairs_Å": {"Ir–Ir": 3.98}, "lowest_mixture_of_other_formulas": [{"formula": "La2RhIr3Ge4", "space_group": "P-4m2", "share_of_atoms": 0.5, "formation_energy_eV_per_atom": -0.897, "structure_is_from": "Alexandria"}, {"formula": "La2Rh3IrGe4", "space_group": "P-4m2", "share_of_atoms": 0.5, "formation_energy_eV_per_atom": -0.943, "structure_is_from": "the Materials Project"}], "energy_above_that_mixture_meV_per_atom": 0}, "structure": {"origin_choice": 2, "cell": {"a": 4.312, "c": 10.061}, "sites": [["La", "2c", 0.25, 0.25, 0.2562], ["Rh", "2a", 0.75, 0.25, 0], ["Ir", "2c", 0.25, 0.25, 0.6274], ["Ge", "2b", 0.75, 0.25, 0.5], ["Ge", "2c", 0.25, 0.25, 0.8729]], "relaxed_in": "r²SCAN", "before_relaxation": {"source": "a calculated one from the Open Quantum Materials Database", "space_group": "P4/nmm", "origin_choice": 2, "cell": {"a": 4.335, "c": 10.12}, "sites": [["La", "2c", 0.25, 0.25, 0.2561], ["Rh", "2a", 0.75, 0.25, 0], ["Ir", "2c", 0.25, 0.25, 0.6276], ["Ge", "2b", 0.75, 0.25, 0.5], ["Ge", "2c", 0.25, 0.25, 0.8721]]}}, "notes_on_the_results": {"notes": ["Another structure of this formula, one from Alexandria in space group I-4m2, lies 2 meV per atom above the crystal, which counts as a tie, and has nearly the same volume.", "No lower state came from starting with parallel or opposed spins."]}, "run_times": {"relaxation_and_ground_state": ["The learned potential PET-MAD, first guess at the structure, which DFT may not use (10 atoms): 16 s on 4 vCPUs (AMD EPYC).", "r²SCAN single point, 9 runs (10 atoms): from 8 s (192 k-points, light settings) to 21 s (486 k-points) on 4 vCPUs (AMD EPYC), summing to 2.2 min.", "r²SCAN single point, 3 runs (20 atoms, spin-polarised, light settings): from 15 s (98 k-points) to 20 s (96 k-points) on 16 vCPUs (AMD EPYC), summing to 50 s.", "r²SCAN relaxation (10 atoms, 196 k-points, 5 steps): 23 s on 4 vCPUs (AMD EPYC).", "r²SCAN relaxation (10 atoms, 486 k-points, 5 steps): 14 s on 16 vCPUs (AMD EPYC).", "r²SCAN single point with band energies (10 atoms, 256 k-points, bands at 126 k-points): 11 s on 16 vCPUs (AMD EPYC).", "r²SCAN single point with density of states (10 atoms, 147 k-points, 1,176-point k-mesh for the density of states): 16 s on 4 vCPUs (AMD EPYC).", "r²SCAN+SOC single point with density of states (10 atoms, 147 k-points, 1,176-point k-mesh for the density of states): 18 s on 16 vCPUs (AMD EPYC).", "Together these used 37 vCPU-minutes."]}}